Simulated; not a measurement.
{"formula": "Zr3N4", "space_group": "I-43d", "property": "second-order optical susceptibility", "method": {"name": "r²SCAN perturbation theory to third order, for the electrons at low frequency with the ions held", "program": "The DFT code, with our own scripts for the figures over directions", "known_error": "In our tests on CdTe, ZnGeP₂, GaAs and ZnO, whose gaps in r²SCAN are under 1.5 eV, the largest entries were 1.2, 1.2, 1.35 and 3.2 times those measured with infrared light (ZnO's by Zu et al., arXiv:2304.14532), and a smaller entry was far rougher."}, "notes": ["The response has local fields but no excitons, and keeps r²SCAN's own gap, which is about 1.0 eV on its k-mesh, though a mesh can miss the band edges.", "d is half of χ⁽²⁾, in Voigt's notation with x, y and z along a, b and c. Symmetry, and Kleinman's at low frequency, gives the entries that aren't listed, and all change sign in the inverted crystal.", "A powder's d is Kurtz and Perry's root mean square over orientations, which ignores phase matching. The largest d is a size, without its sign.", "A direction in square brackets is a lattice vector's.", "The remaining notes are on the crystal's structure and ground state.", "The measured crystal that matches it was made under high pressure, and may be only metastable at normal pressure.", "A real form can lie above another if it is made at high pressure or temperature. DFT can also misrank two forms, as r²SCAN puts rutile above anatase, and hcp Co above bcc."], "caution": "The crystal's structure or ground state is in some doubt; see the notes after the results.", "values": {"powder_d_pm_per_V": 3.58, "largest_d_with_pump_and_harmonic_polarised_alike_pm_per_V": 4.89, "light_polarised_for_that_d": "along [111]", "d_pm_per_V": {"d14": 4.23}, "refractive_index": 3.354, "miller_ratio_pm_per_V": 0.003}, "measured": ["Measured on Zr3N4 (phase not stated): refractive index 3.2."], "structure": {"cell": {"a": 6.777}, "sites": [["Zr", "12a", 0.375, 0, 0.25], ["N", "16c", 0.0645, 0.0645, 0.0645]], "relaxed_in": "r²SCAN", "starting_structure": "a measured one from the Crystallography Open Database"}, "ground_state": {"method": "r²SCAN", "program": "dft", "energy_above_hull_meV_per_atom": 61, "magnetic_order": "none"}, "notes_on_the_results": {"notes": ["Miller's ratio is the powder's d over the cube of the mean linear susceptibility. The run bounds its own numerical error at 0.13 pm/V in an entry of d.", "The remaining notes are on the crystal's structure and ground state.", "The crystal lies 61 meV per atom above another structure of this formula, one from the Materials Project in space group Pnma.", "At its size, the gap in r²SCAN is typically 20 to 40% too narrow, by our tests, and can be under half the real one."]}, "run_times": {"this_property": ["r²SCAN DFPT Raman tensors and χ⁽²⁾ with their ground state (14 atoms, 4×4×4 k-mesh, 6×6×6 k-mesh for the field's response in a reduced basis): 2.4 min on 16 vCPUs (AMD EPYC)."]}}